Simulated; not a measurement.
{"material": "amorphous Hf₃₁Nb₂₅W₂₃Zr₂₁ oxide", "nominal_atomic_percent": {"Hf": 9.24, "Nb": 7.45, "O": 70.19, "W": 6.86, "Zr": 6.26}, "how_its_cells_were_made": "The learned potential PET-MAD-S 1.6 cooled 6 melts of about 101 atoms (starting temperature 3900 to 4400 K) at 86 to 97 K/ps, with its pressure corrected to DFT's, to 45% of their starting temperature, and then to 300 K in a few ps. VASP, in r²SCAN+rVV10 without spin, then relaxed each glass's atoms and volume at 0 K. Springs kept the hot anions from pairing. So fast a quench leaves more disorder than a real glass has, and the composition may really crystallise or unmix.", "cell": "Number 2 of 6. One cell's values scatter about the glass's.", "atoms_in_the_cell": {"Hf": 9, "Nb": 8, "O": 71, "W": 7, "Zr": 6}, "structure": {"method": "A learned potential's quench, last relaxed in r²SCAN+rVV10 by our DFT code.", "cubic_cell_side_angstrom": 11.715, "positions_angstrom": {"Hf": [[3.26, 0.56, 2.5], [10.42, 1.42, 3.1], [10.24, 4.14, 5.23], [1.71, 3.06, 4.41], [3.21, 4.64, 7.53], [6.84, 0.96, 2.83], [8.26, 0.62, 10.88], [10.22, 0.53, 8.31], [4.68, 2.03, 5.64]], "Nb": [[7.37, 9.53, 0.19], [11.46, 7.55, 4.33], [0.3, 3.9, 7.95], [9.45, 7.57, 10.18], [7.14, 1.01, 7.73], [1.79, 0.96, 8.07], [2.62, 7.92, 6.3], [4.26, 11.0, 7.11]], "O": [[0.08, 10.39, 11.5], [8.76, 0.26, 3.38], [8.67, 2.74, 10.71], [10.17, 2.24, 4.94], [3.3, 3.55, 5.84], [6.14, 9.18, 1.6], [8.14, 4.49, 5.03], [11.17, 3.84, 9.57], [8.3, 11.63, 8.96], [1.6, 7.4, 4.75], [8.84, 2.11, 7.93], [8.37, 2.75, 2.93], [5.1, 0.19, 2.26], [1.59, 0.98, 5.9], [6.0, 2.39, 7.14], [7.69, 8.19, 10.59], [11.36, 8.64, 2.85], [4.21, 0.33, 10.9], [0.73, 5.42, 1.15], [7.17, 4.3, 8.8], [2.6, 4.3, 3.13], [5.26, 4.52, 3.9], [6.43, 1.81, 9.7], [3.64, 1.25, 7.39], [4.39, 5.13, 1.21], [7.65, 0.24, 6.16], [2.08, 2.98, 8.17], [9.27, 5.82, 9.74], [6.46, 4.11, 11.39], [6.67, 10.97, 11.09], [10.28, 2.07, 1.18], [3.54, 2.39, 1.31], [9.87, 4.56, 0.77], [3.98, 9.21, 6.36], [7.58, 1.33, 0.95], [2.09, 0.47, 0.84], [5.96, 2.94, 2.13], [0.31, 11.21, 8.31], [10.39, 7.84, 11.69], [6.36, 7.67, 3.92], [7.52, 5.01, 2.3], [1.43, 5.38, 8.06], [11.68, 1.87, 7.75], [10.17, 4.4, 7.23], [8.55, 8.95, 1.82], [10.98, 11.31, 4.47], [3.52, 2.02, 3.87], [0.54, 3.94, 5.79], [9.03, 10.62, 0.08], [10.65, 5.91, 4.23], [10.3, 8.54, 8.85], [1.49, 8.16, 7.7], [10.87, 8.32, 5.88], [11.06, 11.5, 1.9], [1.22, 10.01, 5.83], [0.96, 1.34, 3.49], [3.58, 6.41, 6.64], [8.72, 9.0, 4.38], [6.74, 10.62, 3.9], [1.71, 1.16, 10.04], [2.28, 10.8, 3.53], [2.7, 10.92, 8.17], [0.86, 2.79, 0.3], [4.55, 0.05, 5.41], [5.8, 11.25, 8.05], [4.05, 2.93, 10.54], [9.99, 10.74, 6.88], [6.39, 2.18, 4.45], [4.65, 4.58, 8.84], [10.35, 0.76, 10.31], [11.56, 3.56, 3.08]], "W": [[4.23, 3.88, 2.33], [7.06, 4.0, 3.69], [1.06, 11.4, 4.72], [11.55, 3.98, 1.24], [5.88, 3.55, 9.82], [3.11, 1.56, 11.23], [7.18, 8.99, 3.22]], "Zr": [[10.64, 9.62, 1.15], [8.94, 10.83, 5.08], [8.18, 3.37, 0.9], [11.53, 9.38, 7.52], [9.16, 3.88, 9.08], [0.01, 0.65, 0.16]]}}, "density": {"method": "The volume that VASP's r²SCAN+rVV10 gave after the learned potential's quench.", "known_error": "It was 4% from the measured density (root mean square) in 45 oxide glasses and dense films.", "caution": "Some of these results are doubtful; see the notes after them.", "g_per_cm3": 5.49, "notes_on_the_results": {"caution": ["In this cell, 7.5% of the volume lies over 2.2 Å from any atom, where another cell of this glass has 0%. Such holes can put the density, the conductivity and the dielectric constants far under a dense film's."]}}, "thermal_conductivity": {"method": "Calculated by the harmonic theory of Allen and Feldman, in r²SCAN+rVV10 without spin, by our plane-wave PAW DFT code. That relaxed the cell's atoms again at its volume, to 0.003 eV/Å, and found its force constants by perturbation theory, at 500 eV and Γ. They were interpolated to 4×4×4 wavevectors, with the long-ranged forces of the Born charges. A mode's diffusivity sums its couplings to the others by the heat flux, and we gave that sum's delta function a Gaussian's standard deviation of 1.1 meV, which is four spacings of the lower half of the modes. The modes have Bose–Einstein statistics, and the structure is frozen at every temperature. Anharmonicity, the long free paths of sound waves, any electrons' heat and a film's interfaces are left out.", "known_error": "It usually reads low, and it failed its check on films. For about 55 bulk oxide glasses at room temperature, it gave a median 0.8 of the measured value, and 0.65 to 1.1 for eight in ten. About a quarter of those were measured as diffusivities, which we multiplied by our own heat capacities. For 19 oxide and nitride films the median was 0.8 too, but that range was 0.5 to 1.6, and it predicted the changes between one laboratory's films no better than assuming none. In–Zn and In–Ga–Zn oxides read 0.45 to 0.75, and no oxide of Hf or Zr could be checked. Other temperatures are nearly unchecked, and the cold values can be much lower still, as Si₃N₄'s was at 100 K.", "at_300_k_w_per_m_k": 0.488, "along_x_y_and_z_at_300_k_w_per_m_k": [0.554, 0.355, 0.556], "by_temperature_w_per_m_k": {"100 K": 0.254, "150 K": 0.339, "200 K": 0.403, "250 K": 0.452, "300 K": 0.488, "400 K": 0.537, "500 K": 0.566, "600 K": 0.583}}, "dielectric_response": {"method": "Perturbation theory in r²SCAN+rVV10 by our DFT code, on a shifted 2×2×2 mesh, with the ions' part from the harmonic modes at Γ. One soft mode can dominate that part in a cell.", "known_error": "These weren't themselves checked against measurements. In 356 oxide cells both constants were a median 2% above those of a method in VASP, whose static constant erred by about 25% against measured oxides. That one was 1.6 to 1.8 times too high for five of nine films with much La or Zr, and only 0.4 to 0.6 of the four highest measured constants, those of Nb₂O₅, SrTa₂O₆, LaLuO₃ and a bismuth borate.", "electronic_dielectric_constant": 3.6, "static_dielectric_constant": 12.2, "mean_born_charges_e": {"Hf": 4.77, "Nb": 5.23, "O": -2.13, "W": 5.04, "Zr": 5.22}}, "run_times": ["r²SCAN+rVV10 relaxation, perturbation theory with a field and Allen–Feldman sums in our DFT code (101 atoms): 1,842 s on 16 vCPUs (AMD EPYC)."]}